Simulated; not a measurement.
{"formula": "C28H28Cu2I2N6S2", "space_group": "P-1", "property": "refractive index and optical absorption", "method": {"name": "r²SCAN+rVV10 by independent particles, moved to HSE06's gap, without excitons, local fields, phonons or spin–orbit coupling", "program": "dft", "known_error": "In our tests on 54 crystals with direct gaps over 1.2 eV, it missed the refractive index measured below the gap by 3% on average, while Abbe numbers were about a quarter too high, and absorption near the edge was often only half the measured."}, "notes": ["Local fields would lower the index and the absorption most for light polarised perpendicular to its chains. If p, d or f levels of I form a band edge, spin–orbit coupling mixes them, which can brighten a weak or forbidden transition, though not one that parity forbids, and can shrink the spread between polarisations.", "The onsets share the error of HSE06's gap. In our tests on 80 compounds of Cu or Ag, HSE06 missed the measured gap by 0.35 eV on average, and was usually too narrow.", "Coordinates of k are in the reciprocal axes of the conventional cell.", "The remaining notes are on the crystal's structure and ground state.", "r²SCAN binds monovalent Cu in halides too weakly against divalent Cu and the metal, by 0.3 to 0.5 eV for each Cu atom in our tests against measurement. So it makes the real CuCl, CuBr and CuI unstable, and halides with less Cu too stable.", "r²SCAN+rVV10 puts Cu's and Ag's filled d levels too high, so such a compound's gap is typically 0.6 to 1.1 eV too narrow, and can close."], "caution": "Some of these results are doubtful; see the notes after them.", "values": {"refractive_index_at_long_wavelengths": 1.88, "electronic_permittivity": 3.55, "refractive_index_at_589_nm": 1.97, "refractive_index_at_589_nm_by_polarisation": {"at 49° from b": 1.71, "at 44° from a": 2.03, "at 36° from c": 2.15}, "birefringence_at_long_wavelengths": 0.342, "birefringence_at_589_nm": 0.446, "abbe_number": null, "onset_of_direct_absorption_at_1_per_μm_eV": 2.56, "onset_above_band_gap_eV": 0.06, "onset_of_direct_absorption_at_10_per_μm_eV": 2.97, "direct_absorption_at_589_nm_per_μm": 0, "efficiency_of_an_ideal_solar_cell_0.5_μm_thick_by_direct_absorption_percent": 7.7}, "structure": {"cell": {"a": 7.71, "b": 9.635, "c": 11.498, "alpha": 109.51, "beta": 90.87, "gamma": 111.28}, "sites": [["N", "2i", 0.0986, 0.2849, 0.086], ["N", "2i", 0.1796, 0.4381, 0.3048], ["N", "2i", 0.2844, 0.7036, 0.5712], ["H", "2i", -0.0143, 0.8523, 0.1371], ["H", "2i", 0.0202, 0.5686, 0.3807], ["H", "2i", 0.0047, 0.8686, 0.6662], ["H", "2i", 0.1841, 0.5157, 0.8157], ["H", "2i", 0.1656, 0.949, 0.3494], ["H", "2i", 0.204, 0.9635, 0.7876], ["H", "2i", 0.2115, 0.0223, 0.6557], ["H", "2i", 0.2064, 0.0304, 0.0316], ["H", "2i", 0.318, 0.5798, 0.9895], ["H", "2i", 0.3727, 0.1881, -0.0045], ["H", "2i", 0.3652, 0.8467, 0.8978], ["H", "2i", 0.4193, 0.8571, 0.3798], ["H", "2i", 0.4668, 0.9903, 0.1284], ["H", "2i", 0.4934, 0.6733, 0.2], ["Cu", "2i", 0.3583, 0.5341, 0.4678], ["C", "2i", 0.0405, 0.4878, 0.2955], ["C", "2i", 0.0361, 0.6598, 0.9229], ["C", "2i", 0.0734, 0.5595, 0.8158], ["C", "2i", 0.0978, 0.8145, 0.1519], ["C", "2i", 0.1402, 0.7118, 0.0485], ["C", "2i", 0.1587, 0.921, 0.687], ["C", "2i", 0.1979, 0.3338, 0.1974], ["C", "2i", 0.198, 0.8677, 0.2703], ["C", "2i", 0.2298, 0.8013, 0.6225], ["C", "2i", 0.284, 0.6614, 0.0674], ["C", "2i", 0.3417, 0.818, 0.2874], ["C", "2i", 0.3487, 0.1237, 0.0597], ["C", "2i", 0.3838, 0.7143, 0.1856], ["C", "2i", 0.4968, 0.0552, 0.0643], ["S", "2i", 0.3696, 0.2622, 0.2161], ["I", "2i", 0.2949, 0.3095, 0.5638]], "relaxed_in": "r²SCAN+rVV10", "starting_structure": "a measured one from the Crystallography Open Database"}, "ground_state": {"method": "r²SCAN+rVV10", "program": "dft", "energy_above_hull_meV_per_atom": 207, "magnetic_order": "none"}, "notes_on_the_results": {"notes": ["Every transition is moved up by 1.05 eV, which makes the least direct gap 2.50 eV, as in HSE06. That is also its band gap.", "The transition across r²SCAN+rVV10's least direct gap, at the zone-boundary point k = (0, 0.5, 0), is forbidden or nearly so: its Kane energy 2|p|²/m is under 0.01 eV. The first transition at that point whose mean Kane energy is 1 eV or more lies 1.89 eV higher.", "Some polarisation reaches 1 per μm at 2.52 eV, and each has done so by 3.85 eV. But they don't all reach it at once until 4.04 eV.", "Up to 10 eV, the mean ε₂, smoothed by 0.1 eV, has 6 peaks, of which the lowest in energy and the most prominent are 1.3 at 3.0 eV, 5.5 at 4.9 eV, 2.9 at 6.6 eV and 3.1 at 9.6 eV.", "The mean index rises by 0.1226 from 656 to 486 nm, for an Abbe number of 7.9, which doesn't count, since the crystal absorbs at or near those wavelengths.", "Sunlight (AM1.5G) offers 6.2 mA/cm² above the band gap of 2.50 eV, of which a film 500 nm thick on a mirror, with no reflection at its front, absorbs 3.8. With only the radiative loss of a perfect absorber with that gap, a film's efficiency would be 7.7%.", "Spin–orbit coupling, which is left out, narrows the least direct gap by 0.06 eV, and may move the onsets by as much.", "The remaining notes are on the crystal's structure and ground state.", "Its volume ends 5% smaller than in the measured structure from which it began. The calculation leaves out thermal and zero-point expansion."]}, "run_times": {"this_property": ["HSE06 single point with band energies (68 atoms, 12 k-points, bands at 6 k-points): 38 s on 32 vCPUs (AMD EPYC).", "r²SCAN+rVV10 single point with independent-particle optics (68 atoms, 24 k-points, 300 bands, k·p interpolation between the k-points): 66 s on 16 vCPUs (AMD EPYC).", "r²SCAN+rVV10 single point with independent-particle optics (68 atoms, 24 k-points, 1 k-point for the optics, 83 empty bands): 50 s on 16 vCPUs (AMD EPYC).", "Together these used 51 vCPU-minutes."]}}